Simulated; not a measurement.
{"material": "amorphous Zr₀.₉Mg₀.₁O₁.₉ on GaN", "family": "amorphous insulators on GaN and silicon carbide", "design": {"channel": "GaN", "host": "Zr", "guest": "Mg", "share": 0.1, "nitrogen": 0}, "what": "one periodic stack of amorphous Zr₀.₉Mg₀.₁O₁.₉ and GaN(0001), with two interfaces", "formula": "Ga120Mg4Zr33H18N120O79", "method": "Quenched from the melt with the learned potential PET-MAD, and partly relaxed in r²SCAN with the channel's inner planes held. The barriers use this stack's line-up, HSE06 edges for the channel, and dielectric-dependent PBE0 edges for the vibrating glass. The channel is two mirrored halves, whose backs are capped with hydrogen and face each other across a gap.", "check_against_measurements": {"summary": "Barriers for holes were compared with 18 photoemission values from three groups, mostly of simple oxides on GaN. A change of insulator within one group's values was 0.63 eV off, against 1.03 eV for predicting no change, but among the metal oxides alone it was hardly better than predicting no change. Barriers for electrons failed the same check (1.6 eV off, no better than no change), and oxynitrides, the interface's own dipole and the other properties are unchecked.", "properties": {"barrier for holes": {"bar": "missed, with an error in a change of 0.63 eV, where 0.5 was allowed and predicting no change gives 1.03", "least_change_taken_as_resolved": "0.65 eV"}}, "failed": {"barrier for electrons": "an error in a change of 1.63 eV, against a bar of 0.50 and 1.60 for predicting no change"}}, "known_limit": "Against 12 measured cases on GaN and SiC, ten of this method's conduction edges were within about 0.8 eV, as often high as low. MgO's was about 3 eV too low, and that of an oxide of Al and Ti 1.5 eV too high. So a change in the barrier for electrons between insulators was no better than predicting none.", "caveats": ["By our own rule, a cell is partly crystallised if its cations' strongest Bragg peak is over half a perfect crystal's. Glassy ones have 0.15 to 0.4 of it, and some lie between.", "The hybrid's gaps of these glasses can miss those of real films by about 2 eV either way. Silica's is 9.9 eV against a measured 8.9 (Afanas'ev and Stesmans, 2000), and MgO's barriers on GaN are 2.3 eV for holes and 0.1 for electrons, against a measured 1.2 and 2.8 (Supardan and colleagues, 2019)."], "against_photoemission": "This very pair wasn't compared. In the check's ZrO₂ on GaN, the insulator's conduction edge over the channel's valence edge is 0.32 eV below one group's measured value, and the barrier for holes is 0.75 eV above one group's measured value. This design may miss by another amount.", "quench_ps": 13.8, "partly_crystallised": false, "strongest_bragg_peak_of_the_cations": 0.299, "barriers_ev": {"electrons": 0.932, "holes": 1.435}, "r2scan_gap_at_one_k_point_ev": 2.26, "largest_force_left_ev_angstrom": 0.045, "structure_from_learned_potential": {"lattice_angstrom": [[9.567, 5.524, 0.0], [-9.567, 5.524, 0.0], [0.0, 0.0, 45.866]], "sites_fractional": [["Ga", 0.999, 0.4998, 0.612], ["Ga", 0.1696, 0.8347, 0.6099], ["Ga", 0.0009, 0.9986, 0.6133], ["Ga", 0.169, 0.3334, 0.6117], ["Ga", 0.3254, 0.6613, 0.6078], ["Ga", 0.3336, 0.1631, 0.6114], ["Ga", 0.5011, 0.4944, 0.6123], ["Ga", 0.6489, 0.8165, 0.6147], ["Ga", 0.5013, 0.9991, 0.6143], ["Ga", 0.6663, 0.3288, 0.6128], ["Ga", 0.8336, 0.6719, 0.6143], ["Ga", 0.8307, 0.1604, 0.6117], ["N", 0.1594, 0.6635, 0.5957], ["N", 0.3383, 0.0009, 0.5976], ["N", 0.1663, 0.1648, 0.5981], ["N", 0.3358, 0.4969, 0.5968], ["N", 0.4942, 0.8321, 0.5979], ["N", 0.5008, 0.3293, 0.5982], ["N", 0.6643, 0.6627, 0.5985], ["N", 0.8255, 0.988, 0.6005], ["N", 0.6657, 0.163, 0.5978], ["N", 0.8308, 0.5012, 0.5997], ["N", 0.0012, 0.8341, 0.5981], ["N", 0.0001, 0.3317, 0.5987], ["Ga", 0.1651, 0.666, 0.5541], ["Ga", 0.335, 0.0004, 0.5552], ["Ga", 0.1665, 0.1661, 0.5554], ["Ga", 0.334, 0.4989, 0.5548], ["Ga", 0.5003, 0.8345, 0.5553], ["Ga", 0.5004, 0.333, 0.5555], ["Ga", 0.6665, 0.6665, 0.5558], ["Ga", 0.832, 0.9975, 0.5565], ["Ga", 0.666, 0.1659, 0.5555], ["Ga", 0.8328, 0.5007, 0.5562], ["Ga", 0.9997, 0.8333, 0.5556], ["Ga", 0.0003, 0.3335, 0.5555], ["N", 0.0, 0.5, 0.5411], ["N", 0.1667, 0.8333, 0.5411], ["N", 0.0, 0.0, 0.5411], ["N", 0.1667, 0.3333, 0.5411], ["N", 0.3333, 0.6667, 0.5411], ["N", 0.3333, 0.1667, 0.5411], ["N", 0.5, 0.5, 0.5411], ["N", 0.6667, 0.8333, 0.5411], ["N", 0.5, 0.0, 0.5411], ["N", 0.6667, 0.3333, 0.5411], ["N", 0.8333, 0.6667, 0.5411], ["N", 0.8333, 0.1667, 0.5411], ["Ga", 0.0, 0.5, 0.4985], ["Ga", 0.1667, 0.8333, 0.4985], ["Ga", 0.0, 0.0, 0.4985], ["Ga", 0.1667, 0.3333, 0.4985], ["Ga", 0.3333, 0.6667, 0.4985], ["Ga", 0.3333, 0.1667, 0.4985], ["Ga", 0.5, 0.5, 0.4985], ["Ga", 0.6667, 0.8333, 0.4985], ["Ga", 0.5, 0.0, 0.4985], ["Ga", 0.6667, 0.3333, 0.4985], ["Ga", 0.8333, 0.6667, 0.4985], ["Ga", 0.8333, 0.1667, 0.4985], ["N", 0.1667, 0.6667, 0.4845], ["N", 0.3333, 1.0, 0.4845], ["N", 0.1667, 0.1667, 0.4845], ["N", 0.3333, 0.5, 0.4845], ["N", 0.5, 0.8333, 0.4845], ["N", 0.5, 0.3333, 0.4845], ["N", 0.6667, 0.6667, 0.4845], ["N", 0.8333, 1.0, 0.4845], ["N", 0.6667, 0.1667, 0.4845], ["N", 0.8333, 0.5, 0.4845], ["N", 0.0, 0.8333, 0.4845], ["N", 1.0, 0.3333, 0.4845], ["Ga", 0.1667, 0.6667, 0.4419], ["Ga", 0.3333, 1.0, 0.4419], ["Ga", 0.1667, 0.1667, 0.4419], ["Ga", 0.3333, 0.5, 0.4419], ["Ga", 0.5, 0.8333, 0.4419], ["Ga", 0.5, 0.3333, 0.4419], ["Ga", 0.6667, 0.6667, 0.4419], ["Ga", 0.8333, 1.0, 0.4419], ["Ga", 0.6667, 0.1667, 0.4419], ["Ga", 0.8333, 0.5, 0.4419], ["Ga", 0.0, 0.8333, 0.4419], ["Ga", 1.0, 0.3333, 0.4419], ["N", 0.0, 0.5, 0.4279], ["N", 0.1667, 0.8333, 0.4279], ["N", 0.0, 0.0, 0.4279], ["N", 0.1667, 0.3333, 0.4279], ["N", 0.3333, 0.6667, 0.4279], ["N", 0.3333, 0.1667, 0.4279], ["N", 0.5, 0.5, 0.4279], ["N", 0.6667, 0.8333, 0.4279], ["N", 0.5, 0.0, 0.4279], ["N", 0.6667, 0.3333, 0.4279], ["N", 0.8333, 0.6667, 0.4279], ["N", 0.8333, 0.1667, 0.4279], ["Ga", 0.0, 0.5, 0.3852], ["Ga", 0.1667, 0.8333, 0.3852], ["Ga", 0.0, 0.0, 0.3852], ["Ga", 0.1667, 0.3333, 0.3852], ["Ga", 0.3333, 0.6667, 0.3852], ["Ga", 0.3333, 0.1667, 0.3852], ["Ga", 0.5, 0.5, 0.3852], ["Ga", 0.6667, 0.8333, 0.3852], ["Ga", 0.5, 0.0, 0.3852], ["Ga", 0.6667, 0.3333, 0.3852], ["Ga", 0.8333, 0.6667, 0.3852], ["Ga", 0.8333, 0.1667, 0.3852], ["N", 0.1667, 0.6667, 0.3713], ["N", 0.3333, 1.0, 0.3713], ["N", 0.1667, 0.1667, 0.3713], ["N", 0.3333, 0.5, 0.3713], ["N", 0.5, 0.8333, 0.3713], ["N", 0.5, 0.3333, 0.3713], ["N", 0.6667, 0.6667, 0.3713], ["N", 0.8333, 1.0, 0.3713], ["N", 0.6667, 0.1667, 0.3713], ["N", 0.8333, 0.5, 0.3713], ["N", 0.0, 0.8333, 0.3713], ["N", 1.0, 0.3333, 0.3713], ["H", 0.3333, 1.0, 0.349], ["H", 0.1667, 0.1667, 0.349], ["H", 0.3333, 0.5, 0.349], ["H", 0.5, 0.8333, 0.349], ["H", 0.6667, 0.6667, 0.349], ["H", 0.6667, 0.1667, 0.349], ["H", 0.8333, 0.5, 0.349], ["H", 0.0, 0.8333, 0.349], ["H", 1.0, 0.3333, 0.349], ["Ga", 0.9955, 0.5034, 0.9994], ["Ga", 0.1657, 0.8367, 0.9988], ["Ga", 0.0004, 0.0013, 0.9975], ["Ga", 0.1638, 0.3377, 0.0008], ["Ga", 0.3301, 0.6716, 0.0004], ["Ga", 0.3291, 0.1662, 0.0004], ["Ga", 0.4944, 0.5007, 0.0], ["Ga", 0.662, 0.8356, 0.0008], ["Ga", 0.5016, 0.0047, 0.0004], ["Ga", 0.6627, 0.3343, 0.001], ["Ga", 0.8285, 0.6677, 0.0013], ["Ga", 0.8334, 0.1708, 0.0015], ["N", 0.1636, 0.6704, 0.0137], ["N", 0.3326, 0.0013, 0.0135], ["N", 0.1628, 0.1682, 0.0131], ["N", 0.3312, 0.505, 0.0142], ["N", 0.4972, 0.8367, 0.0143], ["N", 0.4946, 0.334, 0.0142], ["N", 0.6606, 0.6668, 0.0141], ["N", 0.8343, 0.002, 0.0132], ["N", 0.6653, 0.169, 0.0149], ["N", 0.8282, 0.501, 0.0144], ["N", 0.9993, 0.8361, 0.0137], ["N", 0.9986, 0.3386, 0.0148], ["Ga", 0.1661, 0.6671, 0.0563], ["Ga", 0.3332, 0.9997, 0.0563], ["Ga", 0.1656, 0.1664, 0.0561], ["Ga", 0.3334, 0.5009, 0.0566], ["Ga", 0.4997, 0.8337, 0.0568], ["Ga", 0.4994, 0.3335, 0.0566], ["Ga", 0.6657, 0.6663, 0.0566], ["Ga", 0.8344, 0.0003, 0.0561], ["Ga", 0.6665, 0.1668, 0.057], ["Ga", 0.833, 0.5, 0.0567], ["Ga", 0.0005, 0.8343, 0.0562], ["Ga", 0.0001, 0.3345, 0.0568], ["N", 0.0, 0.5, 0.0706], ["N", 0.1667, 0.8333, 0.0706], ["N", 0.0, 0.0, 0.0706], ["N", 0.1667, 0.3333, 0.0706], ["N", 0.3333, 0.6667, 0.0706], ["N", 0.3333, 0.1667, 0.0706], ["N", 0.5, 0.5, 0.0706], ["N", 0.6667, 0.8333, 0.0706], ["N", 0.5, 0.0, 0.0706], ["N", 0.6667, 0.3333, 0.0706], ["N", 0.8333, 0.6667, 0.0706], ["N", 0.8333, 0.1667, 0.0706], ["Ga", 0.0, 0.5, 0.1132], ["Ga", 0.1667, 0.8333, 0.1132], ["Ga", 0.0, 0.0, 0.1132], ["Ga", 0.1667, 0.3333, 0.1132], ["Ga", 0.3333, 0.6667, 0.1132], ["Ga", 0.3333, 0.1667, 0.1132], ["Ga", 0.5, 0.5, 0.1132], ["Ga", 0.6667, 0.8333, 0.1132], ["Ga", 0.5, 0.0, 0.1132], ["Ga", 0.6667, 0.3333, 0.1132], ["Ga", 0.8333, 0.6667, 0.1132], ["Ga", 0.8333, 0.1667, 0.1132], ["N", 0.1667, 0.6667, 0.1272], ["N", 0.3333, 1.0, 0.1272], ["N", 0.1667, 0.1667, 0.1272], ["N", 0.3333, 0.5, 0.1272], ["N", 0.5, 0.8333, 0.1272], ["N", 0.5, 0.3333, 0.1272], ["N", 0.6667, 0.6667, 0.1272], ["N", 0.8333, 1.0, 0.1272], ["N", 0.6667, 0.1667, 0.1272], ["N", 0.8333, 0.5, 0.1272], ["N", 0.0, 0.8333, 0.1272], ["N", 1.0, 0.3333, 0.1272], ["Ga", 0.1667, 0.6667, 0.1699], ["Ga", 0.3333, 1.0, 0.1699], ["Ga", 0.1667, 0.1667, 0.1699], ["Ga", 0.3333, 0.5, 0.1699], ["Ga", 0.5, 0.8333, 0.1699], ["Ga", 0.5, 0.3333, 0.1699], ["Ga", 0.6667, 0.6667, 0.1699], ["Ga", 0.8333, 1.0, 0.1699], ["Ga", 0.6667, 0.1667, 0.1699], ["Ga", 0.8333, 0.5, 0.1699], ["Ga", 0.0, 0.8333, 0.1699], ["Ga", 1.0, 0.3333, 0.1699], ["N", 0.0, 0.5, 0.1838], ["N", 0.1667, 0.8333, 0.1838], ["N", 0.0, 0.0, 0.1838], ["N", 0.1667, 0.3333, 0.1838], ["N", 0.3333, 0.6667, 0.1838], ["N", 0.3333, 0.1667, 0.1838], ["N", 0.5, 0.5, 0.1838], ["N", 0.6667, 0.8333, 0.1838], ["N", 0.5, 0.0, 0.1838], ["N", 0.6667, 0.3333, 0.1838], ["N", 0.8333, 0.6667, 0.1838], ["N", 0.8333, 0.1667, 0.1838], ["Ga", 0.0, 0.5, 0.2265], ["Ga", 0.1667, 0.8333, 0.2265], ["Ga", 0.0, 0.0, 0.2265], ["Ga", 0.1667, 0.3333, 0.2265], ["Ga", 0.3333, 0.6667, 0.2265], ["Ga", 0.3333, 0.1667, 0.2265], ["Ga", 0.5, 0.5, 0.2265], ["Ga", 0.6667, 0.8333, 0.2265], ["Ga", 0.5, 0.0, 0.2265], ["Ga", 0.6667, 0.3333, 0.2265], ["Ga", 0.8333, 0.6667, 0.2265], ["Ga", 0.8333, 0.1667, 0.2265], ["N", 0.1667, 0.6667, 0.2405], ["N", 0.3333, 1.0, 0.2405], ["N", 0.1667, 0.1667, 0.2405], ["N", 0.3333, 0.5, 0.2405], ["N", 0.5, 0.8333, 0.2405], ["N", 0.5, 0.3333, 0.2405], ["N", 0.6667, 0.6667, 0.2405], ["N", 0.8333, 1.0, 0.2405], ["N", 0.6667, 0.1667, 0.2405], ["N", 0.8333, 0.5, 0.2405], ["N", 0.0, 0.8333, 0.2405], ["N", 1.0, 0.3333, 0.2405], ["H", 0.3333, 1.0, 0.2627], ["H", 0.1667, 0.1667, 0.2627], ["H", 0.3333, 0.5, 0.2627], ["H", 0.5, 0.8333, 0.2627], ["H", 0.6667, 0.6667, 0.2627], ["H", 0.6667, 0.1667, 0.2627], ["H", 0.8333, 0.5, 0.2627], ["H", 0.0, 0.8333, 0.2627], ["H", 1.0, 0.3333, 0.2627], ["Zr", 0.2823, 0.1379, 0.8011], ["Zr", 0.0821, 0.3923, 0.7338], ["O", 0.6639, 0.8378, 0.9607], ["Zr", 0.1647, 0.6778, 0.6735], ["O", 0.6995, 0.5811, 0.7988], ["O", 0.1358, 0.4647, 0.9101], ["O", 0.0742, 0.0512, 0.7079], ["O", 0.7126, 0.6818, 0.9046], ["O", 0.3906, 0.2471, 0.7053], ["Zr", 0.6359, 0.7059, 0.8203], ["O", 0.1782, 0.9029, 0.7523], ["O", 0.2655, 0.4651, 0.7624], ["O", 0.9235, 0.0696, 0.7651], ["O", 0.7524, 0.8977, 0.6925], ["O", 0.5541, 0.8676, 0.7326], ["O", 0.2692, 0.7338, 0.7531], ["Zr", 0.1747, 0.9863, 0.9266], ["O", 0.8305, 0.1681, 0.6514], ["O", 0.9264, 0.3628, 0.7609], ["O", 0.9147, 0.177, 0.8563], ["Mg", 0.9874, 0.6733, 0.9431], ["O", 0.8425, 0.9261, 0.8383], ["O", 0.4885, 0.5218, 0.8443], ["O", 0.7834, 0.6637, 0.8504], ["Zr", 0.4683, 0.3137, 0.9364], ["O", 0.7149, 0.327, 0.7992], ["O", 0.5964, 0.7921, 0.8577], ["O", 0.509, 0.8937, 0.7841], ["O", 0.3312, 0.1707, 0.9051], ["O", 0.3921, 0.4221, 0.9051], ["Zr", 0.7304, 0.337, 0.7503], ["O", 0.0836, 0.5529, 0.7145], ["Zr", 0.5319, 0.6126, 0.8835], ["Zr", 0.239, 0.2274, 0.8717], ["Zr", 0.3993, 0.952, 0.7522], ["O", 0.9861, 0.5138, 0.96], ["O", 0.6049, 0.0124, 0.9051], ["O", 0.0361, 0.0221, 0.6537], ["O", 0.0026, 0.9845, 0.956], ["O", 0.6985, 0.2841, 0.707], ["Zr", 0.5021, 0.1717, 0.6809], ["O", 0.918, 0.4475, 0.8431], ["O", 0.9525, 0.2652, 0.7054], ["O", 0.1636, 0.8431, 0.9581], ["O", 0.3172, 0.1535, 0.9594], ["Zr", 0.2795, 0.429, 0.8133], ["O", 0.993, 0.8053, 0.9109], ["Mg", 0.59, 0.1006, 0.8054], ["O", 0.1736, 0.2024, 0.8296], ["Zr", 0.7086, 0.9899, 0.7626], ["O", 0.8299, 0.6825, 0.9613], ["O", 0.3372, 0.1343, 0.8483], ["O", 0.3409, 0.1529, 0.6527], ["O", 0.4881, 0.4816, 0.6526], ["Zr", 0.7214, 0.0054, 0.866], ["O", 0.2639, 0.3899, 0.7068], ["O", 0.8907, 0.7981, 0.7363], ["Zr", 0.5585, 0.8805, 0.6847], ["Zr", 0.2092, 0.1917, 0.678], ["Zr", 0.7133, 0.6302, 0.756], ["O", 0.6301, 0.3099, 0.9613], ["O", 0.0492, 0.7597, 0.6972], ["Zr", 0.9112, 0.8665, 0.6833], ["O", 0.462, 0.474, 0.9596], ["O", 0.6015, 0.3311, 0.8568], ["O", 0.253, 0.593, 0.6449], ["O", 0.5515, 0.7573, 0.6516], ["O", 0.4295, 0.6354, 0.8037], ["O", 0.7751, 0.0994, 0.8045], ["O", 0.5903, 0.4078, 0.749], ["O", 0.2373, 0.1772, 0.7575], ["O", 0.4077, 0.0671, 0.7895], ["Zr", 0.3868, 0.3664, 0.7414], ["O", 0.9874, 0.5035, 0.6542], ["Zr", 0.7406, 0.4651, 0.8321], ["O", 0.8375, 0.1988, 0.9621], ["O", 0.583, 0.0642, 0.8492], ["Zr", 0.0071, 0.3721, 0.8725], ["Zr", 0.3637, 0.535, 0.6701], ["O", 0.2034, 0.8292, 0.6486], ["Zr", 0.4836, 0.1354, 0.8748], ["O", 0.4337, 0.6928, 0.908], ["Mg", 0.8949, 0.3283, 0.8038], ["Zr", 0.3055, 0.5127, 0.9348], ["Zr", 0.4274, 0.6903, 0.7611], ["Zr", 0.8086, 0.8301, 0.9388], ["O", 0.4419, 0.0125, 0.71], ["O", 0.6335, 0.1251, 0.7576], ["O", 0.086, 0.0443, 0.8855], ["Zr", 0.056, 0.704, 0.7369], ["O", 0.6825, 0.7915, 0.778], ["O", 0.8138, 0.9412, 0.8987], ["O", 0.5863, 0.259, 0.9097], ["O", 0.2018, 0.4003, 0.8594], ["O", 0.388, 0.3496, 0.7945], ["O", 0.5205, 0.0087, 0.656], ["Mg", 0.997, 0.3606, 0.9417], ["Zr", 0.9676, 0.1045, 0.8116], ["O", 0.8627, 0.5625, 0.7526], ["O", 0.5222, 0.0104, 0.9596], ["Zr", 0.6912, 0.185, 0.9342], ["O", 0.5219, 0.5911, 0.739], ["O", 0.362, 0.7072, 0.6929], ["Zr", 0.0516, 0.9945, 0.7502], ["O", 0.3209, 0.9318, 0.9075], ["O", 0.6662, 0.305, 0.6532], ["O", 0.3383, 0.6872, 0.9594], ["O", 0.8394, 0.7271, 0.6526], ["O", 0.8629, 0.2894, 0.9065], ["Zr", 0.8515, 0.3181, 0.6751], ["O", 0.1614, 0.3642, 0.9613], ["Zr", 0.8915, 0.8393, 0.8754], ["O", 0.0698, 0.9945, 0.7969], ["O", 0.067, 0.3243, 0.8056], ["O", 0.1969, 0.3338, 0.6523], ["Zr", 0.4294, 0.86, 0.9286]]}, "structure_after_r2scan": {"lattice_angstrom": [[9.567, 5.524, 0.0], [-9.567, 5.524, 0.0], [0.0, 0.0, 45.866]], "sites_fractional": [["Ga", 0.0006, 0.5015, 0.6117], ["Ga", 0.1708, 0.8355, 0.6096], ["Ga", 0.0031, 0.0021, 0.6133], ["Ga", 0.1719, 0.336, 0.6117], ["Ga", 0.3283, 0.6624, 0.6076], ["Ga", 0.3358, 0.1651, 0.6111], ["Ga", 0.5034, 0.4972, 0.6118], ["Ga", 0.6514, 0.8204, 0.6148], ["Ga", 0.5027, 0.0012, 0.6133], ["Ga", 0.6692, 0.3319, 0.6128], ["Ga", 0.8357, 0.6766, 0.615], ["Ga", 0.8325, 0.1634, 0.6112], ["N", 0.1619, 0.6645, 0.5957], ["N", 0.339, 0.0023, 0.5974], ["N", 0.1689, 0.1672, 0.598], ["N", 0.3381, 0.4982, 0.5963], ["N", 0.496, 0.8337, 0.5976], ["N", 0.5031, 0.3314, 0.5982], ["N", 0.667, 0.6663, 0.5986], ["N", 0.8278, 0.9911, 0.6003], ["N", 0.6676, 0.1659, 0.5975], ["N", 0.8332, 0.5051, 0.5999], ["N", 0.0029, 0.8368, 0.5983], ["N", 0.0026, 0.3339, 0.5985], ["Ga", 0.1654, 0.6661, 0.5541], ["Ga", 0.335, 0.0006, 0.5551], ["Ga", 0.1668, 0.1665, 0.5554], ["Ga", 0.3342, 0.499, 0.5545], ["Ga", 0.5005, 0.8347, 0.5552], ["Ga", 0.5007, 0.3333, 0.5555], ["Ga", 0.667, 0.6671, 0.5559], ["Ga", 0.8321, 0.9978, 0.5564], ["Ga", 0.6662, 0.1665, 0.5553], ["Ga", 0.833, 0.5014, 0.5563], ["Ga", 0.9997, 0.8335, 0.5557], ["Ga", 0.0008, 0.3338, 0.5555], ["N", 0.0, 0.5, 0.5411], ["N", 0.1667, 0.8333, 0.5411], ["N", 0.0, 0.0, 0.5411], ["N", 0.1667, 0.3333, 0.5411], ["N", 0.3333, 0.6667, 0.5411], ["N", 0.3333, 0.1667, 0.5411], ["N", 0.5, 0.5, 0.5411], ["N", 0.6667, 0.8333, 0.5411], ["N", 0.5, 0.0, 0.5411], ["N", 0.6667, 0.3333, 0.5411], ["N", 0.8333, 0.6667, 0.5411], ["N", 0.8333, 0.1667, 0.5411], ["Ga", 0.0, 0.5, 0.4985], ["Ga", 0.1667, 0.8333, 0.4985], ["Ga", 0.0, 0.0, 0.4985], ["Ga", 0.1667, 0.3333, 0.4985], ["Ga", 0.3333, 0.6667, 0.4985], ["Ga", 0.3333, 0.1667, 0.4985], ["Ga", 0.5, 0.5, 0.4985], ["Ga", 0.6667, 0.8333, 0.4985], ["Ga", 0.5, 0.0, 0.4985], ["Ga", 0.6667, 0.3333, 0.4985], ["Ga", 0.8333, 0.6667, 0.4985], ["Ga", 0.8333, 0.1667, 0.4985], ["N", 0.1667, 0.6667, 0.4845], ["N", 0.3333, 1.0, 0.4845], ["N", 0.1667, 0.1667, 0.4845], ["N", 0.3333, 0.5, 0.4845], ["N", 0.5, 0.8333, 0.4845], ["N", 0.5, 0.3333, 0.4845], ["N", 0.6667, 0.6667, 0.4845], ["N", 0.8333, 1.0, 0.4845], ["N", 0.6667, 0.1667, 0.4845], ["N", 0.8333, 0.5, 0.4845], ["N", 0.0, 0.8333, 0.4845], ["N", 1.0, 0.3333, 0.4845], ["Ga", 0.1667, 0.6667, 0.4419], ["Ga", 0.3333, 1.0, 0.4419], ["Ga", 0.1667, 0.1667, 0.4419], ["Ga", 0.3333, 0.5, 0.4419], ["Ga", 0.5, 0.8333, 0.4419], ["Ga", 0.5, 0.3333, 0.4419], ["Ga", 0.6667, 0.6667, 0.4419], ["Ga", 0.8333, 1.0, 0.4419], ["Ga", 0.6667, 0.1667, 0.4419], ["Ga", 0.8333, 0.5, 0.4419], ["Ga", 0.0, 0.8333, 0.4419], ["Ga", 1.0, 0.3333, 0.4419], ["N", 0.0, 0.5, 0.4279], ["N", 0.1667, 0.8333, 0.4279], ["N", 0.0, 0.0, 0.4279], ["N", 0.1667, 0.3333, 0.4279], ["N", 0.3333, 0.6667, 0.4279], ["N", 0.3333, 0.1667, 0.4279], ["N", 0.5, 0.5, 0.4279], ["N", 0.6667, 0.8333, 0.4279], ["N", 0.5, 0.0, 0.4279], ["N", 0.6667, 0.3333, 0.4279], ["N", 0.8333, 0.6667, 0.4279], ["N", 0.8333, 0.1667, 0.4279], ["Ga", 0.0, 0.5, 0.3852], ["Ga", 0.1667, 0.8333, 0.3852], ["Ga", 0.0, 0.0, 0.3852], ["Ga", 0.1667, 0.3333, 0.3852], ["Ga", 0.3333, 0.6667, 0.3852], ["Ga", 0.3333, 0.1667, 0.3852], ["Ga", 0.5, 0.5, 0.3852], ["Ga", 0.6667, 0.8333, 0.3852], ["Ga", 0.5, 0.0, 0.3852], ["Ga", 0.6667, 0.3333, 0.3852], ["Ga", 0.8333, 0.6667, 0.3852], ["Ga", 0.8333, 0.1667, 0.3852], ["N", 0.1667, 0.6667, 0.3713], ["N", 0.3333, 1.0, 0.3713], ["N", 0.1667, 0.1667, 0.3713], ["N", 0.3333, 0.5, 0.3713], ["N", 0.5, 0.8333, 0.3713], ["N", 0.5, 0.3333, 0.3713], ["N", 0.6667, 0.6667, 0.3713], ["N", 0.8333, 1.0, 0.3713], ["N", 0.6667, 0.1667, 0.3713], ["N", 0.8333, 0.5, 0.3713], ["N", 0.0, 0.8333, 0.3713], ["N", 1.0, 0.3333, 0.3713], ["H", 0.3333, 1.0, 0.349], ["H", 0.1667, 0.1667, 0.349], ["H", 0.3333, 0.5, 0.349], ["H", 0.5, 0.8333, 0.349], ["H", 0.6667, 0.6667, 0.349], ["H", 0.6667, 0.1667, 0.349], ["H", 0.8333, 0.5, 0.349], ["H", 0.0, 0.8333, 0.349], ["H", 1.0, 0.3333, 0.349], ["Ga", 0.9981, 0.5004, 0.9988], ["Ga", 0.1671, 0.8346, 0.0001], ["Ga", 0.0018, 0.9992, 0.9976], ["Ga", 0.1663, 0.3355, 0.0005], ["Ga", 0.3319, 0.6685, 0.0001], ["Ga", 0.3309, 0.1638, 1.0], ["Ga", 0.4966, 0.4978, 0.9994], ["Ga", 0.6643, 0.8338, 0.9995], ["Ga", 0.5042, 0.0031, 0.0001], ["Ga", 0.665, 0.3321, 0.0009], ["Ga", 0.8303, 0.6664, 0.0007], ["Ga", 0.8363, 0.1693, 0.0013], ["N", 0.1656, 0.6673, 0.0137], ["N", 0.3356, 0.0004, 0.0136], ["N", 0.1653, 0.1662, 0.0129], ["N", 0.3339, 0.5027, 0.0139], ["N", 0.4996, 0.8345, 0.0138], ["N", 0.4966, 0.3318, 0.0138], ["N", 0.6622, 0.6652, 0.0135], ["N", 0.8352, 0.9997, 0.0129], ["N", 0.6681, 0.1673, 0.0147], ["N", 0.831, 0.4997, 0.0139], ["N", 0.9999, 0.8343, 0.014], ["N", 0.0014, 0.3368, 0.0146], ["Ga", 0.1663, 0.6665, 0.0563], ["Ga", 0.3338, 0.9999, 0.0564], ["Ga", 0.1659, 0.1662, 0.0561], ["Ga", 0.3337, 0.5006, 0.0565], ["Ga", 0.5001, 0.8335, 0.0565], ["Ga", 0.4995, 0.3333, 0.0565], ["Ga", 0.6658, 0.6663, 0.0563], ["Ga", 0.8342, 0.9998, 0.056], ["Ga", 0.6668, 0.1667, 0.0569], ["Ga", 0.8335, 0.5, 0.0564], ["Ga", 0.0001, 0.8339, 0.0563], ["Ga", 0.0004, 0.3344, 0.0567], ["N", 0.0, 0.5, 0.0706], ["N", 0.1667, 0.8333, 0.0706], ["N", 0.0, 0.0, 0.0706], ["N", 0.1667, 0.3333, 0.0706], ["N", 0.3333, 0.6667, 0.0706], ["N", 0.3333, 0.1667, 0.0706], ["N", 0.5, 0.5, 0.0706], ["N", 0.6667, 0.8333, 0.0706], ["N", 0.5, 0.0, 0.0706], ["N", 0.6667, 0.3333, 0.0706], ["N", 0.8333, 0.6667, 0.0706], ["N", 0.8333, 0.1667, 0.0706], ["Ga", 0.0, 0.5, 0.1132], ["Ga", 0.1667, 0.8333, 0.1132], ["Ga", 0.0, 0.0, 0.1132], ["Ga", 0.1667, 0.3333, 0.1132], ["Ga", 0.3333, 0.6667, 0.1132], ["Ga", 0.3333, 0.1667, 0.1132], ["Ga", 0.5, 0.5, 0.1132], ["Ga", 0.6667, 0.8333, 0.1132], ["Ga", 0.5, 0.0, 0.1132], ["Ga", 0.6667, 0.3333, 0.1132], ["Ga", 0.8333, 0.6667, 0.1132], ["Ga", 0.8333, 0.1667, 0.1132], ["N", 0.1667, 0.6667, 0.1272], ["N", 0.3333, 1.0, 0.1272], ["N", 0.1667, 0.1667, 0.1272], ["N", 0.3333, 0.5, 0.1272], ["N", 0.5, 0.8333, 0.1272], ["N", 0.5, 0.3333, 0.1272], ["N", 0.6667, 0.6667, 0.1272], ["N", 0.8333, 1.0, 0.1272], ["N", 0.6667, 0.1667, 0.1272], ["N", 0.8333, 0.5, 0.1272], ["N", 0.0, 0.8333, 0.1272], ["N", 1.0, 0.3333, 0.1272], ["Ga", 0.1667, 0.6667, 0.1699], ["Ga", 0.3333, 1.0, 0.1699], ["Ga", 0.1667, 0.1667, 0.1699], ["Ga", 0.3333, 0.5, 0.1699], ["Ga", 0.5, 0.8333, 0.1699], ["Ga", 0.5, 0.3333, 0.1699], ["Ga", 0.6667, 0.6667, 0.1699], ["Ga", 0.8333, 1.0, 0.1699], ["Ga", 0.6667, 0.1667, 0.1699], ["Ga", 0.8333, 0.5, 0.1699], ["Ga", 0.0, 0.8333, 0.1699], ["Ga", 1.0, 0.3333, 0.1699], ["N", 0.0, 0.5, 0.1838], ["N", 0.1667, 0.8333, 0.1838], ["N", 0.0, 0.0, 0.1838], ["N", 0.1667, 0.3333, 0.1838], ["N", 0.3333, 0.6667, 0.1838], ["N", 0.3333, 0.1667, 0.1838], ["N", 0.5, 0.5, 0.1838], ["N", 0.6667, 0.8333, 0.1838], ["N", 0.5, 0.0, 0.1838], ["N", 0.6667, 0.3333, 0.1838], ["N", 0.8333, 0.6667, 0.1838], ["N", 0.8333, 0.1667, 0.1838], ["Ga", 0.0, 0.5, 0.2265], ["Ga", 0.1667, 0.8333, 0.2265], ["Ga", 0.0, 0.0, 0.2265], ["Ga", 0.1667, 0.3333, 0.2265], ["Ga", 0.3333, 0.6667, 0.2265], ["Ga", 0.3333, 0.1667, 0.2265], ["Ga", 0.5, 0.5, 0.2265], ["Ga", 0.6667, 0.8333, 0.2265], ["Ga", 0.5, 0.0, 0.2265], ["Ga", 0.6667, 0.3333, 0.2265], ["Ga", 0.8333, 0.6667, 0.2265], ["Ga", 0.8333, 0.1667, 0.2265], ["N", 0.1667, 0.6667, 0.2405], ["N", 0.3333, 1.0, 0.2405], ["N", 0.1667, 0.1667, 0.2405], ["N", 0.3333, 0.5, 0.2405], ["N", 0.5, 0.8333, 0.2405], ["N", 0.5, 0.3333, 0.2405], ["N", 0.6667, 0.6667, 0.2405], ["N", 0.8333, 1.0, 0.2405], ["N", 0.6667, 0.1667, 0.2405], ["N", 0.8333, 0.5, 0.2405], ["N", 0.0, 0.8333, 0.2405], ["N", 1.0, 0.3333, 0.2405], ["H", 0.3333, 1.0, 0.2627], ["H", 0.1667, 0.1667, 0.2627], ["H", 0.3333, 0.5, 0.2627], ["H", 0.5, 0.8333, 0.2627], ["H", 0.6667, 0.6667, 0.2627], ["H", 0.6667, 0.1667, 0.2627], ["H", 0.8333, 0.5, 0.2627], ["H", 0.0, 0.8333, 0.2627], ["H", 1.0, 0.3333, 0.2627], ["Zr", 0.2919, 0.1287, 0.7996], ["Zr", 0.0897, 0.3756, 0.7336], ["O", 0.6691, 0.8349, 0.959], ["Zr", 0.1693, 0.677, 0.6731], ["O", 0.7412, 0.6116, 0.7981], ["O", 0.1475, 0.4462, 0.9082], ["O", 0.0837, 0.0481, 0.7071], ["O", 0.7305, 0.6798, 0.9011], ["O", 0.401, 0.2475, 0.7052], ["Zr", 0.6504, 0.7187, 0.8187], ["O", 0.1904, 0.8934, 0.7518], ["O", 0.2779, 0.4612, 0.7623], ["O", 0.936, 0.0618, 0.7632], ["O", 0.7564, 0.9236, 0.6925], ["O", 0.5543, 0.8633, 0.7325], ["O", 0.2845, 0.7263, 0.7538], ["Zr", 0.1918, 0.977, 0.9273], ["O", 0.8333, 0.1746, 0.6507], ["O", 0.9426, 0.373, 0.7601], ["O", 0.9289, 0.1634, 0.8546], ["Mg", 0.9919, 0.6682, 0.9439], ["O", 0.8426, 0.9053, 0.8368], ["O", 0.5935, 0.5493, 0.8449], ["O", 0.8948, 0.6733, 0.8513], ["Zr", 0.4776, 0.3062, 0.9356], ["O", 0.7337, 0.3365, 0.7979], ["O", 0.5986, 0.7864, 0.8576], ["O", 0.5228, 0.8918, 0.7841], ["O", 0.347, 0.1595, 0.9036], ["O", 0.4067, 0.415, 0.9031], ["Zr", 0.7431, 0.34, 0.7508], ["O", 0.0996, 0.5375, 0.7132], ["Zr", 0.5492, 0.609, 0.8829], ["Zr", 0.2527, 0.2171, 0.8702], ["Zr", 0.415, 0.948, 0.7514], ["O", 0.9922, 0.5065, 0.959], ["O", 0.6137, 0.0074, 0.9049], ["O", 0.0379, 0.0311, 0.6535], ["O", 0.0042, 0.9822, 0.9565], ["O", 0.7073, 0.2863, 0.7068], ["Zr", 0.5128, 0.1774, 0.6804], ["O", 0.9365, 0.433, 0.8413], ["O", 0.9573, 0.2547, 0.7051], ["O", 0.164, 0.8373, 0.9598], ["O", 0.3232, 0.1476, 0.9588], ["Zr", 0.2749, 0.4107, 0.8101], ["O", 0.0042, 0.8043, 0.9129], ["Mg", 0.6023, 0.0914, 0.8049], ["O", 0.1808, 0.1906, 0.8278], ["Zr", 0.7233, 0.9898, 0.7603], ["O", 0.8319, 0.6774, 0.9605], ["O", 0.3622, 0.1436, 0.8462], ["O", 0.3482, 0.1582, 0.6523], ["O", 0.4947, 0.4896, 0.6521], ["Zr", 0.7345, 0.9964, 0.8679], ["O", 0.2714, 0.3852, 0.7067], ["O", 0.8827, 0.8047, 0.7315], ["Zr", 0.5566, 0.8888, 0.6847], ["Zr", 0.2159, 0.1937, 0.6776], ["Zr", 0.7277, 0.6341, 0.7543], ["O", 0.6354, 0.3041, 0.9611], ["O", 0.0735, 0.7523, 0.7007], ["Zr", 0.9043, 0.8801, 0.6838], ["O", 0.4673, 0.466, 0.9587], ["O", 0.636, 0.3328, 0.8558], ["O", 0.2599, 0.5917, 0.6444], ["O", 0.5588, 0.7675, 0.6517], ["O", 0.4409, 0.621, 0.8054], ["O", 0.7878, 0.0941, 0.8017], ["O", 0.6033, 0.4108, 0.749], ["O", 0.2446, 0.1712, 0.7566], ["O", 0.4247, 0.0675, 0.7877], ["Zr", 0.399, 0.3633, 0.7414], ["O", 0.9915, 0.504, 0.6536], ["Zr", 0.7669, 0.4837, 0.8312], ["O", 0.8463, 0.1952, 0.9616], ["O", 0.6024, 0.0611, 0.8484], ["Zr", 0.0163, 0.3589, 0.8712], ["Zr", 0.3699, 0.5381, 0.6707], ["O", 0.2003, 0.8264, 0.6482], ["Zr", 0.5153, 0.1498, 0.8722], ["O", 0.4459, 0.6844, 0.9084], ["Mg", 0.9049, 0.3222, 0.8029], ["Zr", 0.3159, 0.5038, 0.9341], ["Zr", 0.4435, 0.6869, 0.7622], ["Zr", 0.8214, 0.8324, 0.9379], ["O", 0.458, 0.0123, 0.7088], ["O", 0.6487, 0.1246, 0.756], ["O", 0.1017, 0.0314, 0.8822], ["Zr", 0.0808, 0.686, 0.7387], ["O", 0.6844, 0.7884, 0.7751], ["O", 0.8295, 0.9378, 0.8985], ["O", 0.603, 0.2606, 0.9094], ["O", 0.2255, 0.3979, 0.8558], ["O", 0.3988, 0.3426, 0.794], ["O", 0.5222, 0.0145, 0.6546], ["Mg", 0.0059, 0.3539, 0.9405], ["Zr", 0.9735, 0.0886, 0.8105], ["O", 0.875, 0.568, 0.7499], ["O", 0.5306, 0.008, 0.9594], ["Zr", 0.6987, 0.1786, 0.9342], ["O", 0.5305, 0.5886, 0.7377], ["O", 0.3659, 0.7114, 0.692], ["Zr", 0.0619, 0.9819, 0.7486], ["O", 0.3182, 0.9052, 0.9107], ["O", 0.6739, 0.3117, 0.6531], ["O", 0.3436, 0.6772, 0.9591], ["O", 0.8418, 0.7379, 0.6532], ["O", 0.8703, 0.2755, 0.9047], ["Zr", 0.8612, 0.3214, 0.6759], ["O", 0.1685, 0.3586, 0.9608], ["Zr", 0.9211, 0.8311, 0.8746], ["O", 0.0787, 0.983, 0.7952], ["O", 0.0699, 0.3047, 0.8014], ["O", 0.2049, 0.3364, 0.6519], ["Zr", 0.4432, 0.8496, 0.9294]]}, "definitions": "The barrier for holes is the channel's valence edge less the insulator's, and that for electrons is the insulator's conduction edge less the channel's. By our own rule, the glass's valence edge passes over one filled level for every 20 anions, which in oxides usually puts it 0.2 to 0.7 eV under the highest, and with nitrogen can put it further. Its conduction edge passes over up to as many empty levels that are spread over fewer than ten atoms.", "run_times": ["r²SCAN and HSE06 on the channel's crystal (4 atoms): 11 s on 16 vCPUs (Intel Xeon).", "melt, quench and vibrations of the glass with PET-MAD, 6 runs (104 atoms): 2,527 to 2,628 s each on 4 vCPUs (AMD EPYC).", "r²SCAN relaxation of the glass in the DFT code, 6 runs (104 atoms): 164 to 568 s each on 16 vCPUs (AMD EPYC).", "levels of the glass in the DFT code, once with HSE06 and twice with dielectric-dependent PBE0, 6 runs (104 atoms): 197 to 679 s each on 16 vCPUs (AMD EPYC, Intel Xeon).", "melt and quench of the insulator on the channel with PET-MAD, 10 runs (284 atoms): 580 to 3,036 s each on 16 vCPUs (AMD EPYC, Intel Xeon).", "r²SCAN relaxation of the stack in the DFT code, 10 runs (374 atoms): 377 to 968 s each on 16 vCPUs (Intel Xeon)."]}